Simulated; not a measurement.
{"formula": "Sr2Ni3", "space_group": "P-3m1", "property": "magnetic ground state among collinear orders", "method": {"name": "r²SCAN+rVV10", "program": "dft", "known_error": "On metals of V to Ni other than oxides and halides in our tests, it told rightly whether a magnet has a net moment or is an antiferromagnet in 82 of 96, made strong magnets' net moments 14% too large on average, and gave moments to 13 of 22 that have no magnetic order. Its competing phases and elements may have used one too. Put on one zero, their energies agreed within 0.13 meV per atom in nine of ten, but about one magnetic run in fifty ended in another state."}, "notes": ["The moments are spins alone, and a site's is that within a sphere whose radius is about 0.4 of its atom's shortest bond.", "A label such as Ni1 counts that element's sites, in the structure's order.", "Moments that are too large can reverse the polarisation's sign, as they do in iron.", "In our tests, without rVV10, r²SCAN made most magnetic metals' net moments too large, a few by over half. A weak moment can be several times too large, and even a large one may not be real."], "caution": "Some of these results are doubtful; see the notes after them.", "values": {"magnetic_order": "ferromagnetic", "kind_of_order_is_decided_in_this_method": false, "net_moment_μB_per_formula_unit": 0.59, "magnetisation_T": 0.056, "site_moments_μB": {"Ni1": 0.41, "Ni2": 0.24}, "spin_polarisation_at_fermi_level_percent": -34, "list_of_orders": [{"order": "parallel spins", "energy_meV_per_magnetic_atom": 0}, {"order": "no moments", "energy_meV_per_magnetic_atom": 0.6}]}, "structure": {"cell": {"a": 4.058, "c": 8.637}, "sites": [["Sr", "2d", "1/3", "2/3", 0.2785], ["Ni", "1a", 0, 0, 0], ["Ni", "2d", "1/3", "2/3", 0.9607]], "relaxed_in": "r²SCAN+rVV10", "starting_structure": "a calculated one from the Open Quantum Materials Database"}, "ground_state": {"method": "r²SCAN+rVV10", "program": "dft", "energy_above_hull_meV_per_atom": 0}, "notes_on_the_results": {"notes": ["By their coarse meshes of k-points, the list's energies can be several meV off.", "The polarisation is averaged over about 0.1 eV, and is negative since it favours the minority spin.", "The magnetic order is undecided, since the lowest states are too close to rank with confidence. One of them has no moments, and the values are for another. DFT often gives a metal weak moments that the real one lacks, so this one's may not be real.", "This is the lowest state found from 11 collinear starts. The list's distances and energies, per Ni, are from rougher runs with fewer k-points, on the structure relaxed from parallel spins. With the two compared states relaxed and with the full k-points, the best other state lies 2.8 meV per Ni higher."]}}